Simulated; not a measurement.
{"material": "amorphous SiO₂/largely crystalline HfO₂ with an oxide layer of 50% Al and 50% Bi", "family": "dipole layers between amorphous silica and largely crystalline hafnia", "design": {"dopant": "Bi", "codopant": "Al", "share": 50}, "added_cations_1e14_per_cm2": {"Al": 3.63, "Bi": 3.63}, "method": "Learned potentials made this structure. NEP89 quenched the two films, and PET-MAD relaxed them, and then, with every mass set to 25 u, melted the middle of the stack at 5000 K, held it at 3200 K for 4.5 ps, cooled it to 1400 K in 9 ps and then to 100 K, and relaxed it. r²SCAN at 500 eV (PAW, Γ point, dipole correction) then relaxed it for up to 12 steps, towards 0.12 eV/Å. Atoms tagged 0 stayed where the potentials put them, and those tagged 2 moved as one body. The undoped stacks' and crystalline oxides' values were calculated beforehand in the DFT code, with the same PAW files. A threshold shift is the vacuum step of a blank, which is the same stack with a layer of HfO₂, less this stack's.", "check_against_measurements": "This method missed its check: for six elements, differences between mean shifts were 0.32 V off, where 0.25 was allowed and predicting no change gives 0.44. That supports a large change's direction, and not its size. The other quantities are unchecked. Measured with Al alone, in other stacks: +40 mV for each 10¹⁴/cm² (Suarez-Segovia et al., IEEE Electron Device Letters), and +0.12 V for 0.56 nm of its oxide (Zheng et al., IEEE Transactions on Electron Devices, 2022). No measured shift was compared for Bi.", "limits": "There is no silicon channel, gate metal or fixed charge, and the layer was put at the interface by hand. The potentials have no explicit long-range electrostatics. PET-MAD's energies favour large dipoles more than r²SCAN's do, so it probably exaggerates differences between layers. The slab's free faces can set its gap. The melt's height is fixed by an assumed volume for each oxide, which the added thickness mostly repeats.", "note": "This is one small glass. Its step scatters from glass to glass by 0.6 to 1.2 V, depending on the layer, so only the mean of many is a prediction. A state's shares are as the DFT code divides it among the atoms, and another division would give other shares.", "zero_of_the_shifts": "The blank only adds HfO₂ to HfO₂, which should shift nothing, yet its vacuum step lies 0.26 ± 0.05 V from that of the stack with no layer, for an unknown cause. So the zero of these shifts is unsure by about that much, and those from the blank were mostly more negative than the measured ones.", "threshold_shift_of_all_cells_V": {"mean": -0.333, "standard_error": 0.073, "cells": 126, "mean_from_the_stack_with_no_layer": -0.07}, "r2SCAN": {"vacuum_step_hafnia_less_silica_eV": -0.701, "slab_gap_eV": 3.821, "highest_filled_state_shares": {"O": 0.94, "Si": 0.0, "Hf": 0.03, "Al": 0.02, "Bi": 0.01}, "lowest_empty_state_shares": {"O": 0.42, "Si": 0.01, "Hf": 0.03, "Al": 0.02, "Bi": 0.51}, "threshold_shift_V": -0.47, "largest_force_left_eV_per_angstrom": 0.104, "dopants": {"Al": {"effective_coordination_number": 4.03, "oxygen_bond_angstrom": 1.799, "share_of_its_oxygens_on_Si": 0.07, "share_of_its_oxygens_on_Hf": 0.67}, "Bi": {"effective_coordination_number": 3.15, "oxygen_bond_angstrom": 2.128, "share_of_its_oxygens_on_Si": 0.09, "share_of_its_oxygens_on_Hf": 0.55}}, "Si_O_Si_bridges": 48, "oxygens_on_one_Si": 1, "O_O_bonds": 0}, "structure_from_the_learned_potentials": {"cell_angstrom": [10.5, 10.5, 29.0], "elements": "O O O O O Si Si O O O O O O O Si O O Si O O O Si Si Si Si O O Si O O O Si O Si O O O O O O O Si O O O Si O Si O O Si Si O O Si O Si O O Si Si O O O Si O Si O O Si O Si Hf Hf Hf Hf Hf O O O O Hf O O Hf O Hf Hf Hf O O O O Hf O Hf O O O O O O O O O O O O O O O Hf Hf O Hf O Hf O O O Hf O Hf O O O O Hf O Hf O Hf Hf Hf O O O O O O O O O Hf O O O Al O O Al Bi O Al O O Bi O O Al Bi O O Bi", "tags": "11101111001111100001111010001011000001101101100001000001001011000110000121212121212221212211122211122221221121121221221211112211111121221221221111111111111111111111", "positions_angstrom": [[2.886, 8.445, 12.593], [2.36, 7.432, 10.203], [2.183, 4.552, 9.957], [6.349, 4.383, 5.699], [7.043, 8.963, 9.272], [3.108, 7.187, 11.605], [1.891, 4.469, 11.53], [4.702, 7.066, 11.362], [3.03, 7.819, 6.051], [0.044, 4.913, 8.429], [10.343, 0.345, 9.813], [8.087, 3.442, 12.057], [8.537, 9.994, 11.51], [6.299, 5.106, 11.486], [2.43, 10.036, 12.265], [4.617, 9.996, 6.219], [5.6, 1.878, 5.705], [1.66, 4.864, 8.486], [2.139, 3.711, 7.453], [2.419, 5.835, 12.241], [7.349, 7.581, 11.43], [6.602, 3.53, 11.389], [2.46, 8.842, 9.379], [7.954, 4.515, 5.963], [6.154, 6.577, 10.879], [3.749, 8.804, 8.4], [10.024, 2.492, 7.385], [2.183, 3.877, 5.832], [6.562, 2.94, 9.871], [4.959, 3.397, 7.778], [3.603, 0.78, 12.218], [9.552, 3.187, 11.41], [3.728, 3.622, 5.402], [8.817, 10.15, 6.099], [9.662, 0.844, 5.367], [1.021, 2.878, 5.237], [1.15, 9.013, 8.398], [5.423, 2.741, 12.193], [6.328, 6.493, 9.266], [2.187, 6.271, 7.89], [0.294, 4.185, 11.821], [3.989, 2.189, 11.6], [5.723, 0.973, 8.178], [9.49, 8.378, 9.807], [2.549, 9.95, 10.532], [6.803, 7.678, 8.25], [1.872, 5.429, 5.424], [10.202, 9.527, 8.882], [5.679, 7.827, 7.081], [6.503, 8.434, 17.785], [5.149, 3.364, 6.15], [10.038, 2.383, 5.757], [9.385, 9.998, 7.6], [8.171, 4.303, 7.578], [5.798, 0.552, 6.596], [4.104, 2.17, 9.979], [9.48, 3.697, 8.326], [8.848, 3.365, 5.217], [9.971, 1.736, 11.976], [4.233, 8.568, 6.886], [8.071, 8.742, 10.538], [9.312, 3.161, 9.825], [7.244, 10.468, 6.216], [8.555, 5.945, 5.446], [9.135, 7.288, 6.166], [2.797, 3.233, 12.067], [5.342, 2.352, 8.947], [8.223, 7.359, 7.525], [0.26, 7.228, 6.343], [1.817, 6.752, 6.379], [8.934, 8.699, 5.364], [10.032, 0.235, 11.386], [0.934, 1.285, 23.347], [5.189, 4.841, 19.614], [3.528, 3.035, 22.262], [10.462, 8.228, 19.656], [8.777, 6.535, 22.239], [1.348, 4.501, 18.113], [2.412, 4.784, 21.966], [6.357, 6.594, 19.652], [7.657, 4.786, 21.954], [10.491, 1.296, 19.66], [4.899, 3.039, 23.736], [7.341, 10.029, 23.772], [6.193, 1.283, 23.358], [9.361, 4.984, 17.93], [3.529, 6.537, 22.259], [7.738, 3.051, 18.339], [8.775, 10.035, 22.238], [2.086, 3.032, 23.783], [9.328, 1.578, 18.016], [0.696, 10.009, 12.212], [3.938, 8.22, 18.006], [6.194, 4.785, 23.356], [10.143, 3.034, 23.714], [0.938, 4.782, 23.349], [1.131, 2.989, 20.009], [1.317, 6.22, 16.412], [10.069, 0.975, 14.91], [4.938, 1.291, 21.777], [4.939, 8.285, 21.775], [7.342, 6.535, 23.77], [2.084, 6.535, 23.776], [3.792, 9.938, 20.115], [7.658, 8.284, 21.951], [10.186, 1.288, 21.757], [6.738, 1.299, 18.247], [9.025, 3.118, 20.052], [10.186, 8.289, 21.759], [2.262, 9.778, 16.44], [10.199, 8.364, 15.179], [6.195, 8.282, 23.354], [7.89, 6.629, 18.198], [7.342, 3.036, 23.772], [0.938, 8.286, 23.346], [3.793, 6.548, 20.065], [3.527, 10.038, 22.258], [4.898, 10.038, 23.73], [1.437, 8.215, 18.258], [2.083, 10.035, 23.78], [2.485, 10.018, 18.462], [1.028, 10.015, 19.924], [5.274, 1.262, 19.682], [9.069, 6.474, 20.072], [10.144, 6.536, 23.713], [4.898, 6.536, 23.735], [3.8, 3.012, 20.147], [5.185, 8.284, 19.659], [1.422, 1.271, 18.176], [2.475, 6.421, 18.343], [0.106, 3.284, 15.899], [10.447, 4.71, 19.719], [8.775, 3.036, 22.239], [7.811, 10.049, 18.317], [2.41, 1.287, 21.964], [10.186, 4.783, 21.761], [9.026, 10.146, 20.013], [2.413, 8.288, 21.966], [4.936, 4.79, 21.776], [9.069, 8.298, 18.19], [10.142, 10.041, 23.712], [7.657, 1.284, 21.961], [7.907, 2.996, 16.336], [2.635, 2.886, 18.529], [8.234, 0.03, 16.376], [3.812, 4.711, 18.147], [2.969, 1.903, 15.657], [5.118, 8.344, 16.589], [2.303, 10.396, 13.968], [6.327, 9.95, 19.846], [0.249, 4.823, 16.74], [1.705, 8.072, 15.196], [7.785, 6.453, 16.192], [3.398, 0.186, 15.407], [6.267, 3.125, 19.838], [6.579, 4.797, 17.929], [1.348, 2.141, 14.378], [3.917, 1.221, 18.226], [1.106, 6.398, 19.835], [9.264, 1.896, 16.225], [8.823, 9.728, 14.588], [4.926, 6.744, 15.935], [4.833, 9.735, 15.607], [6.263, 5.158, 15.755]]}, "structure_after_r2SCAN": {"cell_angstrom": [10.5, 10.5, 29.0], "elements": "O O O O O Si Si O O O O O O O Si O O Si O O O Si Si Si Si O O Si O O O Si O Si O O O O O O O Si O O O Si O Si O O Si Si O O Si O Si O O Si Si O O O Si O Si O O Si O Si Hf Hf Hf Hf Hf O O O O Hf O O Hf O Hf Hf Hf O O O O Hf O Hf O O O O O O O O O O O O O O O Hf Hf O Hf O Hf O O O Hf O Hf O O O O Hf O Hf O Hf Hf Hf O O O O O O O O O Hf O O O Al O O Al Bi O Al O O Bi O O Al Bi O O Bi", "tags": "11101111001111100001111010001011000001101101100001000001001011000110000121212121212221212211122211122221221121121221221211112211111121221221221111111111111111111111", "positions_angstrom": [[2.794, 8.348, 12.63], [2.355, 7.383, 10.188], [2.166, 4.509, 9.953], [6.349, 4.383, 5.699], [7.047, 8.953, 9.278], [3.083, 7.142, 11.608], [1.863, 4.399, 11.53], [4.688, 7.11, 11.356], [3.03, 7.819, 6.051], [0.044, 4.913, 8.429], [10.307, 0.326, 9.84], [8.028, 3.484, 12.04], [8.532, 9.92, 11.547], [6.171, 5.074, 11.455], [2.398, 9.951, 12.348], [4.617, 9.996, 6.219], [5.6, 1.878, 5.705], [1.66, 4.864, 8.486], [2.139, 3.711, 7.453], [2.427, 5.762, 12.22], [7.354, 7.517, 11.407], [6.53, 3.51, 11.394], [2.458, 8.812, 9.395], [7.954, 4.515, 5.963], [6.113, 6.558, 10.865], [3.749, 8.804, 8.4], [10.024, 2.492, 7.385], [2.183, 3.877, 5.832], [6.52, 2.92, 9.877], [4.959, 3.397, 7.778], [3.542, 0.711, 12.29], [9.495, 3.189, 11.41], [3.728, 3.622, 5.402], [8.817, 10.15, 6.099], [9.662, 0.844, 5.367], [1.021, 2.878, 5.237], [1.15, 9.013, 8.398], [5.37, 2.686, 12.198], [6.303, 6.492, 9.251], [2.187, 6.271, 7.89], [0.256, 4.162, 11.816], [3.926, 2.106, 11.628], [5.723, 0.973, 8.178], [9.492, 8.358, 9.794], [2.532, 9.874, 10.585], [6.803, 7.678, 8.25], [1.872, 5.429, 5.424], [10.202, 9.527, 8.882], [5.679, 7.827, 7.081], [5.952, 7.489, 17.823], [5.149, 3.364, 6.15], [10.038, 2.383, 5.757], [9.385, 9.998, 7.6], [8.171, 4.303, 7.578], [5.798, 0.552, 6.596], [4.079, 2.094, 9.997], [9.48, 3.697, 8.326], [8.848, 3.365, 5.217], [9.85, 1.725, 11.982], [4.233, 8.568, 6.886], [8.077, 8.698, 10.539], [9.283, 3.157, 9.818], [7.244, 10.468, 6.216], [8.555, 5.945, 5.446], [9.135, 7.288, 6.166], [2.72, 3.138, 12.065], [5.303, 2.336, 8.959], [8.223, 7.359, 7.525], [0.26, 7.228, 6.343], [1.817, 6.752, 6.379], [8.934, 8.699, 5.364], [9.994, 0.223, 11.417], [0.306, 0.331, 23.374], [4.578, 3.881, 19.634], [2.9, 2.082, 22.289], [9.864, 7.278, 19.695], [8.149, 5.582, 22.265], [0.778, 3.625, 18.124], [1.784, 3.83, 21.993], [5.739, 5.653, 19.705], [7.029, 3.832, 21.981], [9.892, 0.355, 19.699], [4.271, 2.086, 23.762], [6.713, 9.076, 23.799], [5.565, 0.33, 23.385], [8.777, 4.077, 17.999], [2.901, 5.583, 22.286], [7.145, 2.115, 18.359], [8.147, 9.081, 22.264], [1.458, 2.079, 23.81], [8.776, 0.727, 18.034], [0.688, 10.073, 12.254], [3.367, 7.258, 18.024], [5.566, 3.831, 23.382], [9.516, 2.081, 23.74], [0.31, 3.829, 23.376], [0.528, 2.055, 19.971], [0.727, 5.379, 16.403], [9.626, 0.248, 14.866], [4.311, 0.338, 21.803], [4.311, 7.332, 21.802], [6.714, 5.582, 23.796], [1.456, 5.582, 23.802], [3.185, 8.978, 20.151], [7.03, 7.331, 21.978], [9.558, 0.335, 21.784], [6.165, 0.351, 18.267], [8.412, 2.181, 20.093], [9.558, 7.335, 21.786], [1.67, 8.94, 16.431], [9.801, 7.566, 14.896], [5.567, 7.329, 23.38], [7.298, 5.699, 18.269], [6.714, 2.083, 23.798], [0.31, 7.332, 23.373], [3.173, 5.597, 20.099], [2.899, 9.085, 22.285], [4.27, 9.085, 23.757], [0.85, 7.265, 18.282], [1.455, 9.082, 23.806], [1.876, 9.042, 18.53], [0.422, 9.046, 19.987], [4.677, 0.316, 19.7], [8.447, 5.546, 20.108], [9.517, 5.583, 23.74], [4.27, 5.583, 23.762], [3.188, 2.037, 20.095], [4.598, 7.348, 19.705], [0.829, 0.272, 18.251], [1.896, 5.473, 18.428], [-0.519, 2.484, 15.976], [9.865, 3.745, 19.763], [8.147, 2.082, 22.266], [7.237, 9.11, 18.307], [1.782, 0.334, 21.99], [9.558, 3.83, 21.788], [8.407, 9.227, 20.013], [1.785, 7.335, 21.992], [4.308, 3.836, 21.803], [8.504, 7.358, 18.214], [9.514, 9.087, 23.739], [7.029, 0.331, 21.987], [7.308, 2.073, 16.355], [2.043, 1.911, 18.402], [7.825, -0.871, 16.365], [3.248, 3.808, 18.13], [2.268, 1.27, 16.181], [4.569, 7.497, 16.641], [2.256, 10.237, 14.079], [5.735, 9.006, 19.857], [-0.362, 4.009, 16.8], [1.254, 7.171, 15.253], [7.297, 5.505, 16.245], [2.914, -0.438, 15.747], [5.668, 2.178, 19.852], [5.996, 3.883, 17.97], [0.922, 1.536, 14.549], [3.35, 0.187, 18.214], [0.495, 5.46, 19.895], [8.732, 1.049, 16.244], [8.404, 8.991, 14.504], [4.456, 5.964, 15.823], [4.305, 9.021, 15.875], [5.726, 4.294, 15.778]]}, "run_times": ["melt and quench of 2 cells with the learned potential PET-MAD, 64 runs (164 atoms): 3,528 to 5,524 s each on 4 vCPUs (AMD EPYC).", "r²SCAN relaxation, 128 runs (164 atoms): 132 to 892 s each on 16 vCPUs (AMD EPYC, Intel Xeon).", "HSE06 single point, 4 runs (164 atoms): 434 to 742 s each on 16 vCPUs (AMD EPYC, Intel Xeon)."]}